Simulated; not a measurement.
{"formula": "KNpF4", "space_group": "Cmmm", "property": "magnetic ground state among collinear orders", "method": {"name": "r²SCAN+U (U = 1 eV on Np)", "program": "dft", "known_error": "Our tests don't give its error for the magnetic order of a compound of Np or Pu, and it can choose the wrong order, or give one to a crystal that really has none."}, "notes": ["The moments are spins alone, and a site's is that within a sphere whose radius is about 0.4 of its atom's shortest bond.", "The values with spin–orbit coupling rest on a further run, with no atom moved and the spins started along c. All the others leave it out. A small change in an actinide's spin doesn't show that the coupling matters little.", "The moments on neptunium are the spins alone, without the orbital moment, which opposes the spin and is usually as large or larger. The real moments on neptunium, and their order, may be quite different, or they may vanish.", "With spin–orbit coupling a gap in r²SCAN+U is usually too narrow, so it needn't be nearer the real one than the gap without."], "caution": "Some of these results are doubtful; see the notes after them.", "values": {"magnetic_order": "antiferromagnetic", "kind_of_order_is_decided_in_this_method": true, "net_moment_μB_per_formula_unit": 0.0, "site_moments_μB": {"Np": [3.53, -3.53]}, "with_spin_orbit": {"sizes_of_spin_moments_μB": {"Np": 3.42}}, "without_it_on_the_same_k_points": {"sizes_of_spin_moments_μB": {"Np": 3.53}}, "list_of_orders": [{"order": "the ground state's order (spins opposed in all of the Np–Np pairs at 4.05 Å, none at 5.76 Å and none at 6.16 Å)", "energy_meV_per_magnetic_atom": -1.4}, {"order": "spins opposed in all of the Np–Np pairs at 4.05 Å, none at 5.76 Å and all at 6.16 Å", "energy_meV_per_magnetic_atom": -1.4}, {"order": "spins opposed in half of the Np–Np pairs at 4.05 Å, all at 5.76 Å and none at 6.16 Å", "energy_meV_per_magnetic_atom": -0.8}, {"order": "spins opposed in half of the Np–Np pairs at 4.05 Å, all at 5.76 Å and all at 6.16 Å", "energy_meV_per_magnetic_atom": -0.7}, {"order": "parallel spins", "energy_meV_per_magnetic_atom": 0}]}, "structure": {"cell": {"a": 5.706, "b": 5.754, "c": 6.163}, "sites": [["K", "2a", 0, 0, 0], ["Np", "2c", 0.5, 0, 0.5], ["F", "8m", 0.25, 0.25, 0.2846]], "relaxed_in": "r²SCAN+U (U = 1 eV on Np)", "starting_structure": "a calculated one from the Alexandria database"}, "ground_state": {"method": "r²SCAN+U", "program": "dft", "energy_above_hull_meV_per_atom": 0}, "notes_on_the_results": {"notes": ["By their coarse meshes of k-points, the list's energies can be several meV off.", "The crystal's structure is within 0.1 Å of space group P4/mmm.", "Spins are opposed in all of the Np–Np pairs at 4.05 Å and in none at 5.71 Å. The spins form alternating (010) layers, 2.9 Å apart.", "This is the lowest state found from seven collinear starts. The list's distances and energies, per Np, are from rougher runs with fewer k-points, on the structure relaxed from parallel spins. With the two compared states relaxed and with the full k-points, this state lies 1.5 meV per Np below parallel spins. The list leaves out further states, from −0.5 up.", "An order of the f orbitals strains the crystal by up to 0.5% and shifts atoms by up to 0.03 Å, which is averaged out in the structure that is given.", "The electrons with a U may settle in several states, and this is the lowest that a search found in this cell. The orbitals with a U have less symmetry than the starting structure, and the atoms were free to follow. A run that starts from free atoms' orbitals, with high parallel spins, ends instead in another insulating state. That lies 15 meV per atom above the lowest state that a search of the orbitals finds, with both on a starting guess that a learned potential had relaxed and DFT hadn't."]}}